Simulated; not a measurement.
{"formula": "BaTiO3", "space_group": "Pm-3m", "property": "a first look at the mean thermal expansion and, from orthorhombic up, each axis's", "method": {"name": "quasi-harmonic phonons in a learned potential, starting from the crystal as relaxed in r²SCAN", "program": "the learned potential PET-OMAD", "settings": {"potential": "PET-OMAD"}, "in_general": "The potential, not DFT, relaxes the crystal, whose phonons are calculated with it pulled and pushed. Grüneisen's relation gives the expansion, at the volume of 0 K. A potential's phonons can change erratically with strain. Which axis expands most is often wrong. The potential gives the forces and stresses. Our own scripts relax the crystal and take its compliance and force constants by finite differences, phonopy interpolates those, and the scripts sum over the modes."}, "caution": "Some of these results are doubtful; see the notes after them.", "values": {"mean_linear_thermal_expansion_at_300_K_by_a_learned_potential_in_10⁻⁶/K": null, "mean_linear_thermal_expansion_from_300_to_1000_K_by_a_learned_potential_in_10⁻⁶/K": null, "mean_Grüneisen_parameter_at_300_K_by_a_learned_potential": null, "thermal_pressure_coefficient_at_300_K_by_a_learned_potential_in_MPa/K": null, "Reuss_bulk_modulus_at_300_K_by_a_learned_potential_in_GPa": null, "heat_capacity_at_constant_pressure_at_300_K_by_a_learned_potential_in_J/(K·mol_of_atoms)": null, "thermal_expansion_along_a_at_300_K_by_a_learned_potential_in_10⁻⁶/K": null, "thermal_expansion_along_b_at_300_K_by_a_learned_potential_in_10⁻⁶/K": null, "thermal_expansion_along_c_at_300_K_by_a_learned_potential_in_10⁻⁶/K": null}, "structure": {"cell": {"a": 3.994}, "sites": [["Ba", "1a", 0, 0, 0], ["Ti", "1b", 0.5, 0.5, 0.5], ["O", "3c", 0, 0.5, 0.5]], "relaxed_in": "r²SCAN", "starting_structure": "a calculated one from the Materials Project"}, "notes_on_the_results": {"notes": ["Thermal expansion, quasi-harmonic to first order, in the learned potential PET-OMAD, which learned PBEsol: not settled, since on a structure that the potential relaxed and DFT didn't, the crystal's phonons, averaged over its pulls and pushes, have an imaginary mode of 180i cm⁻¹ at q = (0.03, 0.03, 0.03), which has 54% of its kinetic energy on O. It may be unstable, or turn so under a slight strain, but a potential can also invent such a mode. Here q is in the reciprocal axes of the conventional cell."]}, "run_times": {"this_calculation": ["The learned potential PET-OMAD, relaxation (5 atoms): 15 s on 4 vCPUs (AMD EPYC).", "The learned potential PET-OMAD, relaxation, and quasi-harmonic phonons in supercells (5-atom unit cell): 37 s on 4 vCPUs (AMD EPYC).", "Together these used 3.5 vCPU-minutes."]}}